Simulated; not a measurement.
{"property": "cleavage", "host": "CuAl2", "host_structure": "C16", "plane": "(1 0 0)", "series": ["The cleavage of C16 CuAl2", "The cleavage of C16 crystals on (1 0 0)"], "definition": "The work of separation is the energy to part the crystal at a cut, per unit area, and so is the sum of the two new faces' energies. The rigid one moves the two sides apart with no atom relaxed, and the traction is its slope with the opening. The cut is the one with the lowest relaxed work that was found in the plane's own cell, and the lowest work also counts any wider cell that was searched. Griffith's toughness is the stress intensity at which a sharp mode-I crack on this plane releases the lowest work, by anisotropic elasticity in plane strain. It is given as a range over the directions of the crack's front. It leaves out lattice trapping and plastic flow, so a ductile metal's real toughness is far higher. The z axis is the plane's normal, so a slab's upper face is (1 0 0).", "method": "r²SCAN in VASP 6.6.1 (a patched build), on 36 atoms that are 18.0 Å thick, in a cell of 4.81 × 5.99 Å, with about 12.5 Å of vacuum once they're apart. The learned potential PET-MAD ranked 14 cuts of the plane's own cell, and searched the lowest for other forms, in 196 relaxations from shakes and bursts of heat. No wider cell was searched. r²SCAN then relaxed the starts that are listed, and every value and structure here is DFT's. No atom was added or removed, and a reconstruction of a longer period would be missed. Proposed forms in which a layer peels off were left out, since in a metastable crystal they begin another phase. So were clean faces on which the search's heat or hard shakes had put an atom on another element's site, or sunk one metal below another, which takes diffusion. The slab's middle, with 10 of its atoms, was held as in the crystal. The rest was relaxed on 16 k-points, and the energy is on 48 k-points, with Methfessel–Paxton smearing of 0.2 eV and, where its faces differ, a dipole correction. A relaxation had that only if the slab has a gap and its two vacuum levels differ by over 1 eV. The closed cell has the same points in the plane, and its cut was opened by lengthening its third vector, with fewer points along that as it opens, which can move the curve's tail by up to 3% of the work. All values are from plane waves to 600 eV and the PAW datasets Cu_GW and Al. Stresses were corrected for the basis's Pulay stress. The clean cells were run without spin. PBEsol, RPBE and r²SCAN+rVV10 repeated the key energies, and the traction at r²SCAN's peak, as single points on its structures, strained to their own lattices, but for r²SCAN+rVV10, which is on r²SCAN's. The other functionals had the starting moments of r²SCAN's magnetic states, and tried no others. Bader's charges are from critic2. Neighbours are listed out to 3.11 Å, or to 1.22 times the nearest one's distance if that is more, and gaps are those on the k-mesh. There is no spin–orbit coupling, zero-point motion or temperature.", "known_errors": "The main method missed its check against published measurements, most of them taken from abstracts or at second hand: Griffith's toughness was off by 64% (1.3 MPa√m) at the median of 12 measured planes of metallic crystals, and too low in 9, as plastic flow adds to the real one, and the order was right in 60% of the pairs whose measurements differ by over 30%. The plane of lowest toughness was one that is seen to cleave most readily in 36 of 47 crystals. In a sample of planes, a finer k-mesh or a thicker slab moved the work by under 1%, but by 3% where a face reconstructs deeply. Single points in a second code, our DFT code, on the same structures gave most works within 2%, and all within about 4%. With dispersion a slab still attracts its images: twice the vacuum raised such functionals' works by up to 0.013 J/m², which is 3% of a layered crystal's. A harder search of the wider cells was then added wherever a wider form competes, except in metallic elements, but such a plane may have a still lower one. The traction is that of the cut of the lowest rigid work, and on the learned potential another cut's peak is over 10% lower in 4% of planes.", "rigid_work_of_separation_J_per_m2": {"r2SCAN": 3.31, "PBEsol": 3.45, "RPBE": 2.7, "r2SCAN+rVV10": 3.7}, "relaxed_work_of_separation_J_per_m2": {"r2SCAN": 2.92, "PBEsol": 3.11, "RPBE": 2.36, "r2SCAN+rVV10": 3.32}, "agreement_on_the_lowest_work": "The methods span 0.96 J/m², or 33% of their mean size.", "peak_traction_GPa": {"r2SCAN": 19.3, "PBEsol": 18.9, "RPBE": 16.0, "r2SCAN+rVV10": 20.0}, "agreement_on_the_traction": "The methods span 4 GPa, or 22% of their mean size.", "opening_at_the_peak_r2SCAN_ang": 0.65, "Griffith_toughness_r2SCAN_MPa_sqrt_m": [0.65, 0.72], "stiffness_along_the_normal_r2SCAN_GPa": 200, "cut": {"bonds_broken_in_the_cell": "8 Cu–Al of 2.55 Å, 1 Al–Al of 2.70 Å, 2 Al–Al of 2.85 Å, 4 Al–Al of 3.07 Å", "outermost_atoms": "1 Al on both faces", "shape": "it shares one atomic plane's atoms between the sides", "bonds_broken_per_nm2": 52.1, "rigid_work_per_broken_bond_r2SCAN_eV": 0.4}, "perfect_crystal_r2SCAN": {"space_group": "I4/mcm (140)", "conventional_cell_to_which_the_indices_refer": {"a_ang": 5.986, "c_ang": 4.807}, "atoms": [{"element": "Al", "neighbours_ang": "4 Cu at 2.551, 1 Al at 2.700, 2 Al at 2.850, 4 Al at 3.069", "bader_charge_e": 1.04}, {"element": "Cu", "neighbours_ang": "2 Cu at 2.403, 8 Al at 2.551", "bader_charge_e": -2.07}]}, "rigid_opening_r2SCAN": {"columns": ["opening_ang", "energy_J_per_m2", "traction_GPa"], "rows": ["0 | 0.0 | -0.93", "0.15 | 0.066 | 8.98", "0.3 | 0.25 | 15.0", "0.45 | 0.501 | 18.1", "0.6 | 0.784 | 19.2", "0.65 | 0.88 | 19.3", "0.8 | 1.169 | 18.8", "1.05 | 1.614 | 16.5", "1.4 | 2.114 | 12.1", "1.9 | 2.578 | 6.94", "2.6 | 2.957 | 3.43", "3.6 | 3.192 | 1.46", "apart | 3.314 | –"]}, "starts_on_the_coarser_mesh_r2SCAN": [{"start": "the rigid cut", "work_J_per_m2": 2.92, "ended": "as the one given"}, {"start": "the rigid cut", "cut": {"bonds_broken_in_the_cell": "8 Cu–Al of 2.55 Å, 2 Al–Al of 2.70 Å, 4 Al–Al of 3.07 Å", "outermost_atoms": "2 Al on the upper face and 2 Cu on the lower", "gap_between_its_atomic_planes_ang": 0.95}, "work_J_per_m2": 3.1}, {"start": "a shake of the best", "work_J_per_m2": 2.92}], "relaxed_slab_r2SCAN": {"work_function_eV": {"upper_face": 4.07, "lower_face": 4.3}, "outermost_atoms_of_the_upper_face": [{"element": "Al", "depth_ang": 0.0, "moved_outwards_ang": -0.32, "moved_sideways_ang": 0.56, "neighbours_ang": "2 Cu at 2.527, 2 Al at 2.595, 1 Al at 2.623, 1 Al at 2.806", "bader_charge_e": 0.2}, {"element": "Al", "depth_ang": 0.78, "moved_outwards_ang": -0.02, "moved_sideways_ang": 0.07, "neighbours_ang": "2 Cu at 2.554, 2 Al at 2.595, 1 Al at 2.681, 2 Al at 3.046", "bader_charge_e": 0.69}, {"element": "Al", "depth_ang": 0.9, "moved_outwards_ang": -0.14, "moved_sideways_ang": 0.03, "neighbours_ang": "2 Cu at 2.489, 1 Al at 2.623, 1 Al at 2.723, 2 Al at 2.975, 1 Al at 3.036, 2 Al at 3.046", "bader_charge_e": 0.47}, {"element": "Cu", "depth_ang": 1.66, "moved_outwards_ang": 0.06, "moved_sideways_ang": 0.03, "neighbours_ang": "2 Cu at 2.403, 1 Al at 2.489, 2 Al at 2.529, 2 Al at 2.552, 2 Al at 2.573", "bader_charge_e": -1.68}], "outermost_atoms_of_the_lower_face": [{"element": "Al", "depth_ang": 0.0, "moved_outwards_ang": -0.34, "moved_sideways_ang": 0.1, "neighbours_ang": "2 Cu at 2.396, 1 Al at 2.601, 2 Al at 2.834, 1 Al at 2.913", "bader_charge_e": 0.41}, {"element": "Cu", "depth_ang": 0.71, "moved_outwards_ang": -0.1, "moved_sideways_ang": 0.01, "neighbours_ang": "1 Cu at 2.379, 1 Al at 2.396, 1 Cu at 2.428, 1 Al at 2.464, 1 Al at 2.475, 2 Al at 2.526", "bader_charge_e": -1.43}, {"element": "Al", "depth_ang": 1.5, "moved_outwards_ang": 0.07, "moved_sideways_ang": 0.04, "neighbours_ang": "2 Cu at 2.522, 2 Cu at 2.579, 2 Al at 2.834, 2 Al at 2.939, 2 Al at 3.081", "bader_charge_e": 1.11}, {"element": "Al", "depth_ang": 1.58, "moved_outwards_ang": -0.01, "moved_sideways_ang": 0.06, "neighbours_ang": "2 Cu at 2.475, 2 Cu at 2.572, 1 Al at 2.601, 2 Al at 2.797, 2 Al at 3.081", "bader_charge_e": 1.22}], "structure": {"cell_ang": [[4.807, 0.0, 0.0], [0.0, 5.986, 0.0], [0.0, 0.0, 30.5]], "atoms_ang": ["Al -2.403 -1.053 6.590", "Al 2.403 -2.065 9.321", "Cu 1.189 -2.991 7.303", "Cu -1.189 -2.991 7.303", "Al 2.403 1.017 8.166", "Al 0.000 -0.909 8.086", "Al 0.000 -3.994 9.214", "Al 4.807 -5.041 12.231", "Cu 3.614 -5.996 10.188", "Cu 1.192 -5.996 10.188", "Al 4.807 -2.049 11.145", "Al 2.403 -3.994 11.179", "Al 2.403 -6.937 12.231", "Al 7.210 -8.024 15.229", "Cu 6.008 -8.979 13.190", "Cu 3.605 -8.979 13.190", "Al 7.210 -5.031 14.145", "Al 4.807 -6.940 14.145", "Al 4.807 -9.933 15.229", "Al 9.613 -10.992 18.226", "Cu 8.412 -11.971 16.183", "Cu 6.008 -11.971 16.183", "Al 9.613 -8.024 17.138", "Al 7.210 -9.933 17.138", "Al 7.210 -12.883 18.255", "Al 12.017 -13.931 21.235", "Cu 10.817 -14.929 19.178", "Cu 8.410 -14.929 19.178", "Al 12.017 -10.992 20.162", "Al 9.613 -12.887 20.155", "Al 9.613 -15.964 21.122", "Al 14.420 -16.444 23.886", "Cu 13.218 -17.923 22.227", "Cu 10.815 -17.923 22.227", "Al 14.420 -13.980 22.987", "Al 12.017 -15.849 23.109"]}}, "run_times": ["r²SCAN relaxation of the crystal, in VASP (6 atoms): 330 s on 32 vCPUs (AMD EPYC).", "a search of cuts and their faces on the learned potential PET-MAD, 2 runs (36 atoms): 613 to 684 s each on 16 vCPUs (AMD EPYC, Intel Xeon).", "r²SCAN relaxation of a slab, in VASP, 2 runs (36 atoms): 527 to 1,041 s each on 32 vCPUs (AMD EPYC, Intel Xeon).", "r²SCAN relaxation of a slab, from a shake, in VASP (36 atoms): 1,091 s on 32 vCPUs (AMD EPYC).", "r²SCAN single point of a slab, in VASP, 4 runs (36 atoms): 329 to 1,033 s each on 32 vCPUs (AMD EPYC).", "r²SCAN single point of the closed cell, in VASP (36 atoms): 1,062 s on 32 vCPUs (AMD EPYC).", "r²SCAN single point of a partly opened cut, in VASP, 11 runs (36 atoms): 392 to 724 s each on 32 vCPUs (AMD EPYC, Intel Xeon).", "PBEsol relaxation of the crystal, in VASP (6 atoms): 41 s on 32 vCPUs (AMD EPYC).", "PBEsol single point of the closed cell, in VASP (36 atoms): 373 s on 32 vCPUs (AMD EPYC).", "PBEsol single point of a slab, in VASP, 2 runs (36 atoms): 367 to 471 s each on 32 vCPUs (AMD EPYC, Intel Xeon).", "PBEsol single point of a partly opened cut, in VASP (36 atoms): 420 s on 32 vCPUs (AMD EPYC).", "RPBE relaxation of the crystal, in VASP (6 atoms): 67 s on 32 vCPUs (AMD EPYC).", "RPBE single point of the closed cell, in VASP (36 atoms): 348 s on 32 vCPUs (AMD EPYC).", "RPBE single point of a slab, in VASP, 2 runs (36 atoms): 417 to 442 s each on 32 vCPUs (AMD EPYC, Intel Xeon).", "RPBE single point of a partly opened cut, in VASP (36 atoms): 272 s on 32 vCPUs (Intel Xeon).", "r²SCAN+rVV10 single point of the closed cell, in VASP (36 atoms): 526 s on 32 vCPUs (Intel Xeon).", "r²SCAN+rVV10 single point of a slab, in VASP, 2 runs (36 atoms): 1,144 to 1,955 s each on 32 vCPUs (AMD EPYC, Intel Xeon).", "r²SCAN+rVV10 single point of a partly opened cut, in VASP (36 atoms): 598 s on 32 vCPUs (AMD EPYC).", "r²SCAN phonons and stiffness of the unstrained crystal, in VASP (24 atoms): 1,826 s on 32 vCPUs (Intel Xeon)."]}